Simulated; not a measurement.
{"material": "Pm-3m NbIr₃(111) on R-3m Bi₄Se₃(0001)", "family": "joints between two conductors", "design": {"substrate": "Bi4Se3", "film": "NbIr3", "fit": 1}, "method": "One abrupt interface between two stoichiometric slabs in vacuum, at 0 K, with the film strained to the substrate. Each crystal was relaxed beforehand in r²SCAN+rVV10 in VASP. The learned potential PET-MAD ranked its faces and endings, and with D3 chose the arrangement, and but for a ferromagnet set the film's thinning and inner displacements and each slab's far face, which DFT holds as they are. r²SCAN+rVV10 in our DFT code (PAW, 480 eV, dipole correction) relaxed up to 6 Å on each side of the interface, and the same atoms of each slab alone, for up to three pairs of endings. The values are those of the pair with the highest work of separation less what its two cuts cost in the potential.", "check_against_measurements": {"summary": "The works were compared with published values for 30 pairs. The 6 pairs of solid elements, whose values rest on estimated surface energies, were 0.27 J/m² off (root mean square), but the 24 of a metal on a carbide, nitride or boride, mostly measured as liquid drops and then raised by 28% (the median by which the solid metals' calculated surface energies exceed their liquids' measured surface tensions), were 1.3 J/m² too high on average, and their differences hardly beat predicting none (1.15 against 1.26 J/m²). The work functions of 41 faces, nearly all of elements, were 0.31 eV off, and 0.11 eV too low on average. Works between other compounds, and the distance, are unchecked. About a fifth of the library was added after this comparison: most of its magnets, ordered alloys and semimetals, every crystal of over 24 atoms, and those with Pr, Nd or a noble gas.", "properties": {"work of separation": {"bar": "missed, with an error in a change of 1.18 J/m², against a bar of 0.45 and 1.44 for predicting no change", "least_change_taken_as_resolved": "1.45 J/m²"}, "contact potential": {"bar": "missed, with an error in a change of 0.41 eV, against a bar of 0.30 and 0.82 for predicting no change", "least_change_taken_as_resolved": "0.45 eV"}}}, "known_limit": "Where a line on other endings gives only their values, their warnings weren't printed. Such an ending may have a field, charge in its bands, next to no gap or rearranged atoms, as about half of those in a test of junctions did.", "warnings": ["Nothing tests whether the two crystals would react, or whether this interface could be grown. Other faces, endings or oxygen contents can give very different values."], "caution": "Some of these results are doubtful; see the notes after them.", "substrate": {"formula": "Bi4Se3", "space_group": "R-3m", "lattice_lengths_A": [4.275, 4.275, 40.73], "face": "(0001)", "cells_in_the_ending": 1, "outer_planes_before_relaxing": "Bi, Bi at 1.7 Å", "bare_work_function_eV": 4.42}, "film": {"formula": "NbIr3", "space_group": "Pm-3m", "lattice_lengths_A": [3.888, 3.888, 3.888], "face": "(111)", "cells_in_the_ending": 1, "outer_planes_before_relaxing": "NbIr₃, NbIr₃ at 2.2 Å", "bare_work_function_eV": 5.26}, "fit": "4 cells of NbIr₃(111) on 7 of Bi₄Se₃(0001), with [1-10] along [41-50], in 110.8 Å² and 145 atoms; the film is strained by +2.9% and +2.9% in the plane and −1.1% along its normal", "values": {"work_of_separation_J_per_m2": 1.89, "shortest_distance_across_A": 2.64, "contact_potential_eV": 0.84}, "standard_errors": {}, "definitions": {"work_of_separation_J_per_m2": "The energy to part the interface into two relaxed slabs, with the film still strained.", "shortest_distance_across_A": "The shortest distance between an atom of the substrate and one of the film.", "contact_potential_eV": "The film's work function less the substrate's, on the bare faces that join."}, "search": ["the learned potential PET-MAD, with D3's dispersion, relaxed 32 placings of 2 pairs of endings, and has a work of separation of 1.66 J/m² for this one", "Bi₄Se₃ ends, before relaxing and in one cell of its face, in Bi, Bi at 1.7 Å", "NbIr₃ ends, before relaxing and in one cell of its face, in NbIr₃, NbIr₃ at 2.2 Å"], "other_endings": ["in the same DFT with Bi₄Se₃ ending in Se, Bi at 1.5 Å, which ranks 0.07 J/m² behind: contact potential +0.30 eV and work of separation 1.82 J/m²"], "bonding": "shortest distance across 2.64 Å (Ir–Bi, the film's atom first); contacts within 1.17 times their covalent radii and 0.7 Å of both atoms' shortest: Ir–Bi 15.3 per nm² at 2.64–3.13 Å, Nb–Bi 2.7 per nm² at 2.88–3.12 Å", "structure": {"cell_A": [[-2.137, 11.106, 0.0], [-8.55, -7.404, 0.0], [0.0, 0.0, 38.4]], "symbols": "Se Bi Se Bi Se Bi Bi Se Bi Se Bi Se Bi Bi Se Bi Se Bi Se Bi Bi Se Bi Se Bi Se Bi Bi Se Bi Se Bi Se Bi Bi Se Bi Se Bi Se Bi Bi Se Bi Se Bi Se Bi Bi Nb Ir Ir Ir Nb Ir Ir Ir Nb Ir Ir Ir Nb Ir Ir Ir Nb Ir Ir Ir Nb Ir Ir Ir Nb Ir Ir Ir Nb Ir Ir Ir Nb Ir Ir Ir Nb Ir Ir Ir Nb Ir Ir Ir Nb Ir Ir Ir Nb Ir Ir Ir Nb Ir Ir Ir Nb Ir Ir Ir Nb Ir Ir Ir Nb Ir Ir Ir Nb Ir Ir Ir Nb Ir Ir Ir Nb Ir Ir Ir Nb Ir Ir Ir Nb Ir Ir Ir Nb Ir Ir Ir Nb Ir Ir Ir", "substrate_atoms": 49, "positions_from_the_learned_potential_A": [[-8.55, 0.0, 6.94], [-6.41, -1.23, 8.4], [-4.27, -2.46, 10.3], [-4.27, -0.0, 12.12], [-6.4, -1.23, 13.65], [-4.39, -2.44, 16.07], [-8.56, -0.05, 17.82], [-8.55, -7.4, 6.94], [-8.55, 2.47, 8.4], [-6.41, 1.24, 10.3], [-6.41, 3.7, 12.12], [-8.58, 2.46, 13.64], [-6.42, 1.18, 16.06], [-10.56, 3.67, 18.17], [-6.41, 3.71, 6.94], [-4.27, 2.47, 8.4], [-2.13, 1.24, 10.3], [-2.14, 3.7, 12.12], [-4.27, 2.47, 13.67], [-1.99, 1.47, 16.46], [-6.08, 3.34, 18.08], [-6.41, -3.7, 6.94], [-6.41, 6.18, 8.4], [-4.27, 4.94, 10.3], [-4.27, 7.4, 12.12], [-6.43, 6.2, 13.64], [-4.41, 5.0, 16.11], [-6.47, -3.73, 17.9], [-2.14, 3.71, 6.94], [-8.55, -4.93, 8.4], [-8.55, 4.94, 10.3], [-6.41, -3.7, 12.12], [-8.51, -4.96, 13.64], [-8.23, 4.77, 16.4], [-2.17, 4.13, 17.97], [-4.27, 7.41, 6.94], [-2.13, 6.18, 8.4], [-8.55, -2.46, 10.3], [-8.55, -0.0, 12.12], [-2.11, 6.16, 13.68], [-8.55, -2.5, 16.05], [-4.71, 7.37, 18.07], [-4.27, 0.0, 6.94], [-2.13, -1.23, 8.4], [-2.13, 8.64, 10.3], [-0.0, -0.0, 12.12], [-2.13, -1.21, 13.64], [-2.4, 8.52, 16.42], [-4.24, 0.01, 17.84], [-7.32, -4.33, 31.45], [-1.94, 6.73, 31.46], [-1.42, 4.04, 31.46], [-7.91, -1.57, 31.46], [-9.46, -1.86, 29.36], [-8.39, 5.54, 29.31], [-6.79, -2.8, 29.31], [-8.91, -4.64, 29.31], [-1.98, 2.45, 27.08], [-8.39, -3.1, 27.08], [-7.85, -5.88, 27.08], [-2.51, 5.23, 27.08], [-7.32, -4.33, 24.92], [-1.98, 6.78, 24.87], [-1.44, 3.99, 24.87], [-7.84, -1.55, 24.87], [-9.45, -1.89, 22.61], [-8.39, 5.56, 22.67], [-6.79, -2.78, 22.65], [-8.94, -4.64, 22.64], [-1.99, 2.42, 20.51], [-8.41, -3.08, 20.49], [-8.9, -0.32, 20.49], [-2.49, 5.24, 20.48], [-8.38, 1.22, 31.45], [-0.88, 1.18, 31.46], [-2.49, 9.6, 31.46], [-8.98, 3.98, 31.46], [-10.53, 3.69, 29.36], [-7.32, -0.01, 29.31], [-7.86, 2.76, 29.31], [-9.98, 0.91, 29.31], [-3.04, 8.01, 27.08], [-9.46, 2.46, 27.08], [-8.92, -0.32, 27.08], [-1.44, -0.32, 27.08], [-8.39, 1.22, 24.92], [-0.91, 1.23, 24.87], [-2.51, 9.54, 24.87], [-8.91, 3.99, 24.87], [-10.53, 3.68, 22.61], [-7.31, -0.02, 22.65], [-7.84, 2.77, 22.65], [-9.98, 0.89, 22.65], [-2.99, 8.01, 20.51], [-9.46, 2.47, 20.49], [-7.86, -5.89, 20.48], [-1.43, -0.33, 20.48], [-3.04, -0.63, 31.45], [-6.22, 3.03, 31.46], [-5.7, 0.34, 31.46], [-3.63, 2.13, 31.46], [-5.19, 1.84, 29.36], [-4.12, 9.24, 29.31], [-2.51, 0.9, 29.31], [-4.64, -0.94, 29.31], [-6.25, -1.25, 27.08], [-4.11, 0.6, 27.08], [-3.58, -2.17, 27.08], [-6.78, 1.53, 27.08], [-3.04, -0.63, 24.92], [-6.26, 3.08, 24.88], [-5.71, 0.28, 24.88], [-3.57, 2.15, 24.87], [-5.2, 1.84, 22.61], [-4.1, 9.22, 22.63], [-2.52, 0.91, 22.65], [-4.65, -0.95, 22.64], [-6.25, -1.24, 20.54], [-4.11, 0.59, 20.49], [-4.63, 3.35, 20.49], [-6.76, 1.55, 20.49], [-4.11, 4.92, 31.45], [-5.15, -2.52, 31.46], [-6.76, 5.89, 31.46], [-4.7, 7.68, 31.46], [-6.26, 7.39, 29.36], [-3.05, 3.69, 29.31], [-3.58, 6.46, 29.31], [-5.71, 4.61, 29.31], [-7.32, 4.31, 27.08], [-5.18, 6.16, 27.08], [-4.65, 3.38, 27.08], [-5.72, -4.03, 27.08], [-4.11, 4.92, 24.91], [-5.19, -2.48, 24.87], [-6.78, 5.84, 24.87], [-4.63, 7.7, 24.87], [-6.24, 7.4, 22.6], [-3.04, 3.67, 22.63], [-3.56, 6.47, 22.63], [-5.72, 4.61, 22.64], [-7.36, 4.35, 20.54], [-5.2, 6.14, 20.49], [-3.57, -2.21, 20.48], [-5.72, -4.02, 20.5]], "relaxed_positions_A": [[-8.55, 0.0, 6.94], [-6.41, -1.23, 8.4], [-4.27, -2.46, 10.3], [-4.27, 0.0, 12.12], [-6.39, -1.2, 13.65], [-5.59, -3.23, 16.07], [-8.86, -0.04, 18.02], [-8.55, -7.4, 6.94], [-8.55, 2.47, 8.4], [-6.41, 1.24, 10.3], [-6.41, 3.7, 12.12], [-8.58, 2.43, 13.65], [-7.03, 1.64, 16.03], [-10.13, 3.5, 18.51], [-6.41, 3.71, 6.94], [-4.27, 2.47, 8.4], [-2.13, 1.24, 10.3], [-2.14, 3.7, 12.12], [-4.27, 2.47, 13.66], [-2.44, 0.85, 18.27], [-5.5, 2.43, 18.59], [-6.41, -3.7, 6.94], [-6.41, 6.18, 8.4], [-4.27, 4.94, 10.3], [-4.27, 7.4, 12.12], [-6.36, 6.16, 13.61], [-4.16, 5.05, 15.97], [-7.23, -4.11, 18.6], [-2.14, 3.71, 6.94], [-8.55, -4.93, 8.4], [-8.55, 4.94, 10.3], [-6.41, -3.7, 12.12], [-8.54, -4.95, 13.63], [-7.12, 4.62, 16.98], [-2.3, 4.18, 18.32], [-4.27, 7.41, 6.94], [-2.13, 6.18, 8.4], [-8.55, -2.46, 10.3], [-8.55, 0.0, 12.12], [-2.09, 6.17, 13.61], [-8.63, -2.48, 16.14], [-5.36, 7.36, 18.47], [-4.27, 0.0, 6.94], [-2.13, -1.23, 8.4], [-2.13, 8.64, 10.3], [0.0, 0.0, 12.12], [-2.14, -1.24, 13.64], [-3.02, 7.95, 16.6], [-4.93, -0.99, 18.27], [-7.23, -4.25, 31.75], [-1.86, 6.81, 31.76], [-1.34, 4.13, 31.76], [-7.82, -1.49, 31.76], [-9.38, -1.78, 29.66], [-8.31, 5.62, 29.61], [-6.7, -2.71, 29.61], [-8.83, -4.56, 29.61], [-1.89, 2.54, 27.37], [-8.3, -3.02, 27.37], [-7.77, -5.79, 27.37], [-2.42, 5.31, 27.37], [-7.23, -4.25, 25.21], [-1.9, 6.86, 25.17], [-1.35, 4.07, 25.17], [-7.76, -1.48, 25.18], [-9.38, -1.75, 22.9], [-8.29, 5.59, 22.94], [-6.69, -2.7, 22.97], [-8.85, -4.57, 22.95], [-1.89, 2.55, 20.83], [-8.3, -2.99, 20.84], [-8.83, -0.23, 20.78], [-2.42, 5.34, 20.78], [-8.3, 1.3, 31.75], [-0.79, 1.26, 31.76], [-2.4, 9.68, 31.76], [-8.89, 4.06, 31.76], [-10.44, 3.77, 29.66], [-7.24, 0.07, 29.61], [-7.77, 2.84, 29.61], [-9.9, 0.99, 29.61], [-2.96, 8.09, 27.37], [-9.37, 2.54, 27.37], [-8.84, -0.24, 27.37], [-1.35, -0.24, 27.37], [-8.31, 1.31, 25.22], [-0.82, 1.3, 25.16], [-2.43, 9.63, 25.15], [-8.84, 4.08, 25.16], [-10.43, 3.76, 22.88], [-7.22, 0.06, 22.98], [-7.75, 2.87, 22.96], [-9.95, 0.99, 22.94], [-2.95, 8.09, 20.76], [-9.34, 2.5, 20.81], [-7.75, -5.8, 20.76], [-1.35, -0.24, 20.7], [-2.96, -0.55, 31.75], [-6.13, 3.11, 31.76], [-5.61, 0.42, 31.76], [-3.55, 2.21, 31.76], [-5.1, 1.92, 29.66], [-4.03, 9.33, 29.61], [-2.43, 0.99, 29.61], [-4.55, -0.86, 29.61], [-6.16, -1.17, 27.37], [-4.03, 0.69, 27.37], [-3.49, -2.09, 27.37], [-6.7, 1.61, 27.37], [-2.96, -0.55, 25.2], [-6.16, 3.15, 25.17], [-5.63, 0.38, 25.17], [-3.48, 2.23, 25.17], [-5.09, 1.92, 22.89], [-4.02, 9.31, 22.88], [-2.41, 1.0, 22.92], [-4.58, -0.85, 22.93], [-6.22, -1.15, 20.83], [-4.02, 0.69, 20.73], [-4.54, 3.51, 20.83], [-6.73, 1.61, 20.83], [-4.02, 5.0, 31.75], [-5.06, -2.44, 31.76], [-6.68, 5.98, 31.76], [-4.62, 7.77, 31.76], [-6.17, 7.48, 29.66], [-2.96, 3.77, 29.61], [-3.5, 6.54, 29.61], [-5.62, 4.7, 29.61], [-7.23, 4.39, 27.37], [-5.09, 6.24, 27.37], [-4.56, 3.46, 27.37], [-5.63, -3.94, 27.37], [-4.03, 5.01, 25.22], [-5.09, -2.4, 25.17], [-6.7, 5.93, 25.17], [-4.56, 7.79, 25.16], [-6.14, 7.5, 22.89], [-2.93, 3.76, 22.96], [-3.48, 6.58, 22.94], [-5.67, 4.69, 22.96], [-7.21, 4.39, 20.76], [-5.09, 6.21, 20.83], [-3.52, -2.07, 20.72], [-5.62, -3.95, 20.83]], "largest_force_eV_per_A": 0.078}, "notes_on_the_results": {"warnings": ["The interface has rearranged, moving an atom of Bi in Bi₄Se₃ by 2.1 Å. The work includes that, and another search could end elsewhere."]}, "run_times": ["structure search with the learned potential PET-MAD and D3 (145 atoms): 285 s on 16 vCPUs (AMD EPYC).", "r²SCAN+rVV10 relaxation of a slab in our DFT code, 5 runs (49 to 145 atoms): 25 to 1,603 s each on 16 vCPUs (AMD EPYC, Intel Xeon).", "r²SCAN+rVV10 single point of a slab in our DFT code, 2 runs (145 atoms): 232 to 366 s each on 60 vCPUs (AMD EPYC).", "r²SCAN+rVV10 single point of a slab in our DFT code, 3 runs (49 to 96 atoms): 47 to 104 s each on 16 vCPUs (AMD EPYC, Intel Xeon)."]}